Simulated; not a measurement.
{"material": "amorphous Hf₆₇Ti₁₈Al₁₅ oxide", "family": "amorphous high-κ oxides", "design": {"base": "Hf", "second": "Al", "second_percent": 15, "third": "Ti", "third_percent": 18, "fourth": null, "fourth_percent": 0, "nitrogen": 0}, "nominal_atomic_percent": {"Al": 5.13, "Hf": 22.91, "O": 65.81, "Ti": 6.15}, "method": "One cell of this glass, which learned potentials quenched from the melt and DFT then relaxed. One cell's values scatter about the glass's. Springs kept the hot anions from pairing. So fast a quench leaves more disorder than a real glass has, and the composition may really crystallise or unmix. VASP then calculated the cells in r²SCAN+rVV10 at one k-point, without spin. A cell counts as relaxed if no force is over 0.15 eV/Å. A learned potential proposes how the ions follow a strain or a field, and directions in which it slides are pinned. That can leave one cell's modulus a fifth too high. The moduli are Voigt's averages, an upper bound. Neighbours are counted within 1.32 times the cation's usual distance to its three nearest anions, and their means are over the cations. The mean bond length averages each kind of bond's median. The formation energy is from the elements' crystals and molecules, whose runs had their own cutoff and k-meshes, with no correction. The electrons' responses are plain r²SCAN's. The spectrum is of independent electrons on a finer mesh, with the empty bands raised by HSE06's shift. Tauc's line is fitted where α is 30,000 to 200,000 per cm, and no gap is given where it ends well below the cells' lowest transitions. The index is at 633 nm, from ε∞ in a finite field, with that spectrum's dispersion.", "check_against_measurements": {"summary": "Against measurements on dense films and bulk glasses of oxides and oxynitrides, this method's mean error, and its root-mean-square error in a change, were: density 1% low and 5% (45 cases); Young's modulus 18% low and 21% (29 cases); index 1% high and 3% (34 cases); dielectric constant κ 3% low and 37% (76 cases); Tauc gap 13% low and 23% (31 cases, and 1 with no value). Over amorphous materials of all sorts, they were 1% high and 2% for 50 bond lengths, and 1% high and 13% for 53 coordination numbers. No formation energy or thermal conductivity was compared.", "properties": {"density": {"bar": "met", "least_change_taken_as_resolved": "12%"}, "Young's modulus": {"bar": "missed, with an error in a change of 21% (23% among films), against a bar of 11% and 64% for predicting no change", "least_change_taken_as_resolved": "26%"}, "refractive index": {"bar": "missed, with an error in a change of 4.1% among films, against a bar of 3.5% and 19% for predicting no change", "least_change_taken_as_resolved": "7%"}, "dielectric constant κ": {"bar": "missed, with an error in a change of 37% (45% among films), against a bar of 15% and 90% for predicting no change", "least_change_taken_as_resolved": "57%"}, "Tauc gap": {"bar": "missed, with an error in a change of 23%, against a bar of 9% and 39% for predicting no change", "least_change_taken_as_resolved": "26%"}, "mean bond length": {"bar": "missed, with an error in a change of 2.7% among films, against a bar of 2% and 22% for predicting no change", "least_change_taken_as_resolved": "4%"}, "mean coordination number": {"bar": "missed, with an error in a change of 13% (15% among films), against a bar of 10% and 69% for predicting no change", "least_change_taken_as_resolved": "17%"}}}, "atoms_in_the_cell": {"Al": 6, "Hf": 23, "O": 67, "Ti": 6}, "density_g_per_cm3": 7.831, "youngs_modulus_gpa": 161.658, "mean_coordination": 6.171, "mean_bond_length_angstrom": 2.061, "formation_energy_ev_per_atom": -3.583, "static_dielectric_constant": 17.529, "refractive_index": 2.092, "tauc_gap_ev": 4.611, "bulk_modulus_gpa": 145.462, "shear_modulus_gpa": 61.477, "electronic_dielectric_constant": 4.236, "hse06_gap_between_levels_at_gamma_ev": 4.358, "failures": [], "structure_from_the_learned_potential": {"cubic_cell_side_angstrom": 10.628, "positions_angstrom": {"Al": [[8.355, 3.977, 8.617], [7.021, 8.407, 0.281], [6.135, 5.775, 7.613], [4.967, 2.818, 0.872], [2.705, 4.873, 1.782], [5.383, 6.109, 2.516]], "Hf": [[0.891, 7.894, 6.412], [7.391, 3.42, 5.602], [8.388, 0.772, 9.941], [10.365, 3.374, 3.746], [3.318, 10.569, 7.387], [3.308, 7.524, 8.613], [2.683, 2.731, 9.564], [6.543, 6.975, 5.008], [3.866, 10.038, 0.449], [4.248, 1.969, 3.61], [9.394, 9.11, 3.525], [7.836, 3.055, 1.741], [4.067, 8.957, 4.091], [1.438, 8.091, 1.265], [1.571, 0.084, 4.53], [5.552, 5.638, 10.313], [0.273, 4.982, 7.104], [6.482, 0.244, 5.349], [0.714, 1.022, 1.705], [8.356, 6.486, 2.153], [0.144, 4.128, 0.443], [6.147, 9.047, 8.047], [9.974, 6.921, 9.534]], "O": [[1.689, 3.728, 7.949], [6.853, 3.054, 7.68], [3.838, 1.463, 0.341], [4.215, 5.751, 1.268], [2.048, 6.566, 2.553], [5.314, 0.008, 3.47], [8.289, 3.141, 3.767], [2.977, 8.002, 10.516], [8.669, 2.8, 9.917], [9.677, 5.356, 3.788], [0.601, 3.51, 5.622], [8.442, 7.233, 0.056], [1.111, 4.261, 2.508], [6.795, 5.471, 3.374], [7.914, 10.541, 3.896], [0.193, 1.415, 3.763], [6.72, 7.327, 7.063], [1.741, 6.564, 7.914], [2.216, 8.758, 4.945], [3.665, 0.167, 5.244], [1.734, 9.216, 7.803], [3.333, 8.993, 2.247], [3.258, 3.081, 4.979], [8.029, 9.085, 1.831], [6.372, 1.356, 9.766], [9.962, 6.981, 7.433], [1.228, 6.02, 5.513], [5.586, 0.372, 7.276], [7.795, 9.754, 6.755], [0.568, 9.752, 2.732], [7.129, 5.239, 8.973], [0.376, 8.558, 9.982], [7.524, 9.559, 9.515], [5.789, 9.67, 1.008], [8.903, 4.793, 1.264], [9.83, 0.384, 8.38], [6.279, 5.099, 5.994], [10.018, 4.828, 9.123], [4.674, 3.482, 9.748], [4.78, 7.012, 3.908], [5.874, 2.195, 5.004], [2.241, 4.381, 0.107], [5.869, 8.919, 5.174], [4.196, 8.545, 7.124], [7.972, 1.065, 1.282], [6.435, 6.915, 1.328], [8.951, 4.202, 6.881], [1.046, 2.28, 0.081], [10.092, 0.197, 0.249], [2.541, 1.015, 2.932], [2.084, 0.789, 8.904], [4.314, 9.857, 9.136], [0.55, 6.24, 0.34], [10.176, 7.49, 2.3], [5.795, 7.671, 9.642], [1.798, 10.222, 0.548], [3.861, 3.474, 2.245], [8.246, 1.538, 6.004], [8.043, 7.612, 3.96], [3.721, 2.106, 7.672], [10.372, 9.977, 5.485], [4.552, 5.853, 8.449], [9.94, 2.635, 1.779], [5.94, 1.993, 2.193], [6.329, 4.096, 0.846], [1.607, 1.046, 6.337], [10.421, 7.77, 4.697]], "Ti": [[5.55, 2.099, 8.432], [0.729, 10.325, 9.508], [2.232, 2.756, 6.372], [6.847, 10.587, 2.258], [0.55, 6.372, 3.753], [9.229, 0.18, 6.649]]}}, "structure_relaxed_by_dft": {"cubic_cell_side_angstrom": 10.606, "positions_angstrom": {"Al": [[8.324, 3.968, 8.577], [7.011, 8.392, 0.294], [6.084, 5.767, 7.615], [4.967, 2.792, 0.847], [2.695, 4.857, 1.77], [5.374, 6.065, 2.539]], "Hf": [[0.874, 7.881, 6.394], [7.361, 3.437, 5.558], [8.378, 0.776, 9.923], [10.337, 3.361, 3.728], [3.317, 10.557, 7.361], [3.263, 7.541, 8.598], [2.672, 2.737, 9.53], [6.546, 6.959, 5.025], [3.853, 9.99, 0.46], [4.247, 1.956, 3.591], [9.381, 9.089, 3.528], [7.82, 3.038, 1.73], [4.074, 8.916, 4.113], [1.409, 8.082, 1.266], [1.58, 0.072, 4.499], [5.535, 5.636, 10.31], [0.268, 4.968, 7.075], [6.479, 0.252, 5.35], [0.719, 1.034, 1.695], [8.343, 6.466, 2.16], [0.116, 4.124, 0.408], [6.137, 9.024, 8.032], [9.94, 6.907, 9.5]], "O": [[1.671, 3.715, 7.921], [6.86, 3.024, 7.657], [3.832, 1.448, 0.314], [4.203, 5.737, 1.285], [2.041, 6.548, 2.533], [5.318, 10.603, 3.477], [8.272, 3.115, 3.747], [2.972, 7.996, 10.516], [8.675, 2.804, 9.892], [9.646, 5.34, 3.78], [0.595, 3.496, 5.599], [8.422, 7.22, 0.068], [1.116, 4.244, 2.516], [6.792, 5.431, 3.402], [7.908, 10.52, 3.899], [0.193, 1.399, 3.747], [6.706, 7.305, 7.07], [1.706, 6.549, 7.893], [2.218, 8.734, 4.95], [3.666, 0.164, 5.223], [1.744, 9.192, 7.791], [3.311, 8.997, 2.276], [3.27, 3.086, 4.961], [8.015, 9.056, 1.833], [6.362, 1.399, 9.78], [9.918, 6.99, 7.402], [1.224, 6.004, 5.501], [5.578, 0.376, 7.275], [7.794, 9.748, 6.752], [0.573, 9.725, 2.712], [7.091, 5.211, 8.955], [0.362, 8.542, 9.957], [7.504, 9.558, 9.507], [5.781, 9.643, 1.01], [8.882, 4.778, 1.258], [9.802, 0.39, 8.354], [6.231, 5.084, 6.006], [9.979, 4.822, 9.083], [4.661, 3.494, 9.719], [4.788, 6.99, 3.921], [5.857, 2.193, 4.988], [2.227, 4.374, 0.096], [5.882, 8.903, 5.195], [4.189, 8.522, 7.094], [7.98, 1.044, 1.283], [6.42, 6.891, 1.356], [8.918, 4.209, 6.841], [1.042, 2.28, 0.072], [10.079, 0.206, 0.239], [2.541, 1.022, 2.915], [2.071, 0.797, 8.867], [4.292, 9.814, 9.109], [0.534, 6.223, 0.329], [10.157, 7.471, 2.293], [5.802, 7.662, 9.636], [1.793, 10.21, 0.535], [3.86, 3.449, 2.223], [8.224, 1.552, 5.985], [8.034, 7.6, 3.964], [3.713, 2.105, 7.65], [10.359, 9.943, 5.462], [4.515, 5.875, 8.456], [9.92, 2.632, 1.769], [5.933, 1.957, 2.172], [6.31, 4.085, 0.858], [1.613, 1.04, 6.309], [10.408, 7.743, 4.675]], "Ti": [[5.54, 2.101, 8.416], [0.73, 10.306, 9.477], [2.224, 2.754, 6.336], [6.843, 10.556, 2.263], [0.557, 6.34, 3.735], [9.223, 0.199, 6.621]]}}, "run_times": ["melt and quench on the learned potential PET-MAD-S 1.6 (with VASP's single points, to correct its pressure), 6 runs (97 to 102 atoms): 6,847 to 7,904 s each on 4 vCPUs (AMD EPYC, Intel Xeon).", "r²SCAN+rVV10 relaxation in VASP, 6 runs (97 to 102 atoms): 533 to 1,777 s each on 16 vCPUs (AMD EPYC).", "r²SCAN response to a field in VASP, 4 runs (97 to 102 atoms): 1,658 to 2,327 s each on 16 vCPUs (AMD EPYC).", "r²SCAN+rVV10 force constants in VASP, 4 runs (97 to 102 atoms): 585 to 1,063 s each on 16 vCPUs (AMD EPYC, Intel Xeon).", "r²SCAN+rVV10 elastic constants in VASP, 6 runs (97 to 102 atoms): 1,290 to 3,760 s each on 16 vCPUs (AMD EPYC).", "HSE06 levels in VASP, 4 runs (97 to 102 atoms): 203 to 595 s each on 16 vCPUs (AMD EPYC).", "r²SCAN optical spectrum in VASP, 4 runs (97 to 102 atoms): 652 to 1,303 s each on 16 vCPUs (AMD EPYC)."]}